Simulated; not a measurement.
{"formula": "Co3NiAl4", "space_group": "P4/mmm", "property": "electric field gradients and quadrupole couplings", "method": {"name": "r²SCAN", "program": "our DFT code", "known_error": "In our tests on 74 crystals, none a known magnet or with a U, 83 quadrupole couplings lay typically 10% from the measured ones, but small ones can be far off, and in four salts with nearly degenerate d orbitals Fe's Mössbauer splittings were mostly 1.6 to 3 times too large."}, "notes": ["The gradients are for atoms at rest. Vzz is the tensor's principal value of largest size. A coupling is the size of eQVzz/h, for the isotope's tabulated quadrupole moment Q (Stone, IAEA, INDC(NDS)-0833, 2021). A site's number counts its element's sites in the structure's order.", "The gradient at Ni is less sure than the known error says. In our repeats of gradients over 0.3 × 10²¹ V/m² that passed our other checks, our DFT code's and VASP's sizes differed by over a quarter at 17 of 48 sites of Ni and 12 of 44 of Ir, against 4% of all others.", "The gradients are those of the magnetic state, whose order, uneven filling of the orbitals or slight distortion can give a site a gradient or an asymmetry that the structure's symmetry forbids. Where it makes a site's atoms differ, the largest is given. An NQR line leaves out the hyperfine field of that order, which would split it.", "The remaining notes are on the crystal's structure and ground state.", "r²SCAN puts the magnetic metals Cr, Fe and Co too low in energy beside many of their compounds, so one that has been made can seem unstable, most of all where that element is among its competing phases.", "r²SCAN can give a metal moments that are too large, or that the real one lacks, and can choose the wrong order."], "caution": "Some of these results are doubtful; see the notes after them.", "values": {"sites": {"Co1": {"Vzz_1e21_V_per_m2": -0.79, "asymmetry": 0.47, "isotope": "59Co", "quadrupole_coupling_size_MHz": 8.07, "highest_NQR_line_MHz": 1.69}, "Co2": {"Vzz_1e21_V_per_m2": -0.96, "asymmetry": 0.15, "isotope": "59Co", "quadrupole_coupling_size_MHz": 9.73, "highest_NQR_line_MHz": 2.08}, "Ni": {"Vzz_1e21_V_per_m2": -0.39, "asymmetry": 0.26, "isotope": "61Ni", "quadrupole_coupling_size_MHz": 1.52, "highest_NQR_line_MHz": 0.77}, "Al1": {"Vzz_1e21_V_per_m2": 0.14, "asymmetry": 0.13, "Vzz_axis": "at right angles to c", "isotope": "27Al", "quadrupole_coupling_size_MHz": 0.511, "highest_NQR_line_MHz": 0.153}, "Al2": {"Vzz_1e21_V_per_m2": -0.11, "asymmetry": 0.12, "Vzz_axis": "at right angles to c", "isotope": "27Al", "quadrupole_coupling_size_MHz": 0.375, "highest_NQR_line_MHz": 0.112}}}, "structure": {"cell": {"a": 2.846, "c": 11.359}, "sites": [["Co", "1a", 0, 0, 0], ["Co", "2g", 0, 0, 0.2507], ["Ni", "1b", 0, 0, 0.5], ["Al", "2h", 0.5, 0.5, 0.1243], ["Al", "2h", 0.5, 0.5, 0.3725]], "relaxed_in": "r²SCAN", "starting_structure": "a calculated one from the Alexandria database"}, "ground_state": {"method": "r²SCAN", "program": "our DFT code", "energy_above_hull_meV_per_atom": 5, "magnetic_order": "antiferromagnetic"}, "notes_on_the_results": {"notes": ["At Al1, a coarser mesh of k-points changes the gradient by 5%.", "At Al2, a coarser mesh of k-points changes the gradient by 13%.", "By Löwdin's projections, Al1's p orbital along the axis of Vzz holds 0.79 electrons, and the two across it 0.81 each on average; Al2's p orbital along the axis of Vzz holds 0.82 electrons, and the two across it 0.81 each on average. These counts move charge from anions to cations, so they compare only between sites with like neighbours, and to about 0.03 electron. In our tests an imbalance of under 0.2 electron followed the gradient poorly.", "At Co1, Co2 and Ni, a coarser mesh of k-points may change the gradient by up to a quarter, or by 0.04 × 10²¹ V/m² where it is small.", "The remaining notes are on the crystal's structure and ground state.", "In its magnetic order, a distortion strains the crystal by up to 1.2%, which is averaged out in the structure that is given."]}, "run_times": {"this_property": ["Our DFT code, r²SCAN single point with electric field gradients, 2 runs (16 atoms, spin-polarised): 59 s (504 k-points) and 90 s (960 k-points) on 16 vCPUs (AMD EPYC).", "Our DFT code, r²SCAN single point (16 atoms, 504 k-points, spin-polarised): 68 s on 16 vCPUs (AMD EPYC).", "Together these used 58 vCPU-minutes."]}}